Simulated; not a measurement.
{"formula": "Rb3Li2GaF9", "space_group": "P-3m1", "property": "optical response and colour of a metal", "method": {"name": "r²SCAN", "program": "dft", "known_error": "In our tests on 21 metals, its reflectance near 633 nm missed the measured one by 4 percentage points in the median, but by 19 to 28 in copper, TiN and AuAl₂, and in an earlier test by 38 in VN."}, "notes": ["The spectrum is that of independent particles, without local fields or spin–orbit coupling. The free electrons' damping isn't calculated, but taken as 0.1 eV. The transitions between bands are smeared by 0.1 eV, and their lifetimes, which would smooth peaks and dips, are left out.", "A reflectance is a flat surface's at normal incidence, and the colour is that of its mirror reflection in daylight. They and ε are means over polarisations. The film is free-standing and has that mean ε, and the sunlight is AM1.5G. The sphere is far smaller than the wavelength, and a value for a range is a mean over photon energy.", "These are the figures of the magnetic order that is given, and can change much with that order. The plasma energy and colour can be far off if the moments are false.", "The lowest plasmon is taken as the first energy at which ε₁ rises through zero with an ε₂ under 2, or under 5 if that zero is sharp. The strongest peak of energy loss can lie far higher.", "The remaining notes are on the crystal's structure and ground state.", "r²SCAN can give a metal moments that are too large, or that the real one lacks, and can choose the wrong order."], "caution": "The crystal's structure or ground state is in some doubt; see the notes after the results.", "values": {"unscreened_plasma_energy_of_free_electrons_eV": 0.76, "least_unscreened_plasma_energy_over_polarisations_eV": 0.03, "polarisation_of_plasmon_and_onset": "across c", "lowest_plasmon_eV": 1.2, "interband_onset_eV": null, "width_of_clear_window_above_plasmon_eV": 10.01, "reflectance_percent": {"450 nm": 3, "550 nm": 2, "633 nm": 2, "650 nm": 2}, "permittivity_at_633_nm": {"ε1": 1.6, "ε2": 0.04}, "interband_ε2": {"0.5 eV": 4.5, "0.75 eV": 2.0, "1 eV": 0.48, "1.25 eV": 0.29, "1.5 eV": 0.11, "2 eV": 0.03, "3 eV": 0.0, "5 eV": 0.0}, "colour_CIELAB": {"L*": 16, "a*": -1, "b*": -5, "C*": 5}, "sunlight_absorbed_by_an_opaque_piece_percent": 90, "daylight_through_a_10_nm_film_percent": 100, "width_of_hyperbolic_range_eV": 0.33, "absorption_of_a_small_sphere_in_water_um2_per_um3": {"400 to 700 nm": 0.11, "700 to 1350 nm": 3.1}, "mean_interband_ε2_from_800_to_2500_nm": 1.1}, "structure": {"cell": {"a": 5.705, "c": 7.209}, "sites": [["Rb", "1a", 0, 0, 0], ["Rb", "2d", "1/3", "2/3", 0.3263], ["Li", "2d", "1/3", "2/3", 0.812], ["Ga", "1b", 0, 0, 0.5], ["F", "3e", 0.5, 0, 0], ["F", "6i", 0.1577, 0.8423, 0.6528]], "relaxed_in": "r²SCAN", "starting_structure": "a calculated one from the Alexandria database"}, "ground_state": {"method": "r²SCAN", "program": "dft", "energy_above_hull_meV_per_atom": 44, "magnetic_order": "ferromagnetic", "kind_of_order_is_decided_in_this_method": false}, "notes_on_the_results": {"notes": ["The free electrons' plasma energy is 0.76 eV (0.9 across c and 0.0 along c). The plasmon is given for light polarised across c, where the crystal conducts best. That polarisation's ε₁ first rises through zero at 0.19 eV, but with an ε₂ of 27 that is too damped to count as a plasmon. The lowest zero that is sharp, or has little loss, is the plasmon at 1.20 eV. By axis, the lowest plasmons are: 1.20 eV (a zero at 0.19 eV is too damped) across c and none under 8 eV along c.", "Up to 8 eV, the mean ε₂ of the transitions between bands has a local peak of 0.13 at 6.5 eV. For light polarised across c, the ε₂ of the transitions between bands is already over 1 at 0.3 eV, the lowest energy that is looked at, so no onset is given. But it falls under 1 higher up. Counting only energies below 5 eV, it stays there longest from 0.90 eV, and that stretch ends at 11.21 eV. It stays under 1 from the plasmon up to 11.21 eV, which is a clear window of 10.01 eV.", "At 633 nm, depending on the polarisation, it reflects 1% across c and 4% along c, a contrast of 3 points.", "Between 0.5 and 5 eV, a small sphere of it in water absorbs with its most prominent peak at 0.84 eV, where its cross-section for each volume is 28 μm² per μm³ and ε is −2.6 + 1.6i for the polarisation that absorbs most. The sphere's plasmon needs ε₁ near −3.5 and a small ε₂.", "From 0.72 eV to 1.05 eV the crystal is hyperbolic: ε₁ is negative for one polarisation and positive for another, and in both larger in size than ε₂. The loss matters least at 0.88 eV, where ε is −2.1 + 1.2i across c and 1.9 + 0.31i along c. Its lower end is set by the negative ε₁, and just beyond it ε is −3.5 + 3.5i across c. Its upper end is set by the negative ε₁, and just beyond it ε is −0.63 + 0.63i across c.", "The remaining notes are on the crystal's structure and ground state.", "The magnetic order is undecided, since the lowest states are too close to rank with confidence.", "The ground state's Fermi level lies about 0.2 eV below a gap of about 7.4 eV, with 1 hole between them for every 15 atoms. The crystal's carriers and moments are those of holes in its anions' p bands. A functional without exact exchange spreads such holes too far, and so can a hybrid on the same symmetric structure. A real crystal would probably trap them, on single anions or in bonds between two, and not be a magnetic metal."]}, "run_times": {"this_property": ["r²SCAN single point with independent-particle optics (15 atoms, 486 k-points, 119 bands, k·p interpolation between the k-points, spin-polarised): 69 s on 16 vCPUs (Intel Xeon)."]}}